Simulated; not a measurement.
{"formula": "BaBiTaO6", "space_group": "P-31c", "property": "elastic stiffness", "method": {"name": "r²SCAN, from the stresses under strains of about 1% with the atoms relaxed, at 0 K", "program": "dft", "known_error": "In our tests of r²SCAN on semiconductors and insulators without moments, the bulk modulus was typically 6% from the measured one (167 crystals), and the shear modulus 4%, mostly too high (57)."}, "notes": ["The constants are the independent ones, in Voigt's notation, with x along a and y in the plane of a and b.", "The first three moduli are a polycrystal's, as Hill's means of Reuss's and Voigt's bounds, and they give the sound speeds and the Debye temperature. The hydrostatic bulk modulus is a single crystal's, in the limit of zero pressure. The minimum conductivity is Cahill's estimate of what vibrations alone would carry in the same solid fully disordered, at high temperature, and isn't the crystal's.", "An elastically stable crystal can still have unstable vibrations.", "The values leave out spin–orbit coupling.", "The remaining notes are on the crystal's structure and ground state.", "The gap in r²SCAN is typically 20 to 30% too narrow, by our tests."], "values": {"bulk_modulus_GPa": 83.0, "shear_modulus_GPa": 33.4, "young_modulus_GPa": 88.4, "poisson_ratio": 0.32, "elastically_stable": true, "elastic_constants_GPa": {"C11": 184, "C12": 102, "C13": 46.2, "C33": 82.5, "C44": 29.5, "C15": 14.3}, "density_g_per_cm3": 6.92, "hydrostatic_bulk_modulus_GPa": 72.7, "bulk_modulus_bounds_GPa": [72.7, 93.3], "shear_modulus_bounds_GPa": [29.7, 37.2], "universal_anisotropy_index": 1.5, "bulk_over_shear_modulus": 2.48, "young_moduli_along_x_y_z_GPa": [106, 106, 67.6], "linear_compressibilities_along_x_y_z_per_TPa": [1.88, 1.88, 10.0], "longitudinal_sound_speed_km_per_s": 4.29, "transverse_sound_speed_km_per_s": 2.2, "mean_sound_speed_km_per_s": 2.46, "debye_temperature_K": 287, "minimum_lattice_thermal_conductivity_W_per_m_K": 0.74}, "structure": {"cell": {"a": 5.516, "c": 11.36}, "sites": [["Ba", "2b", 0, 0, 0], ["Bi", "2c", "1/3", "2/3", 0.25], ["Ta", "2d", "2/3", "1/3", 0.25], ["O", "12i", 0.0144, 0.3977, 0.6493]], "relaxed_in": "r²SCAN", "starting_structure": "a calculated one from the Alexandria database"}, "ground_state": {"method": "r²SCAN", "program": "dft", "energy_above_hull_meV_per_atom": 50, "magnetic_order": "none"}, "run_times": {"this_property": ["r²SCAN relaxation in a fixed cell for the elastic constants, 5 runs (18 atoms, 75 k-points): from 8 s (1 step) to 18 s (6 steps) on 16 vCPUs (AMD EPYC), summing to 72 s."]}}